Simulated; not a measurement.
{"material": "amorphous SiO₂/largely crystalline HfO₂ with an oxide layer of 50% Ge and 50% Y", "family": "dipole layers between amorphous silica and largely crystalline hafnia", "design": {"dopant": "Y", "codopant": "Ge", "share": 50}, "added_cations_1e14_per_cm2": {"Ge": 3.63, "Y": 3.63}, "method": "Learned potentials made this structure. NEP89 quenched the two films, and PET-MAD relaxed them, and then, with every mass set to 25 u, melted the middle of the stack at 5000 K, held it at 3200 K for 4.5 ps, cooled it to 1400 K in 9 ps and then to 100 K, and relaxed it. r²SCAN at 500 eV (PAW, Γ point, dipole correction) then relaxed it for up to 12 steps, towards 0.12 eV/Å. Atoms tagged 0 stayed where the potentials put them, and those tagged 2 moved as one body. The undoped stacks' and crystalline oxides' values were calculated beforehand in the DFT code, with the same PAW files. A threshold shift is the vacuum step of a blank, which is the same stack with a layer of HfO₂, less this stack's.", "check_against_measurements": "This method missed its check: for six elements, differences between mean shifts were 0.32 V off, where 0.25 was allowed and predicting no change gives 0.44. That supports a large change's direction, and not its size. The other quantities are unchecked. No measured shift was compared for Ge. Measured with Y alone, in other stacks: −0.14 V for 0.1 nm of its oxide, and −0.22 V for 0.7 nm (Zheng et al., IEEE Transactions on Electron Devices, 2022).", "limits": "There is no silicon channel, gate metal or fixed charge, and the layer was put at the interface by hand. The potentials have no explicit long-range electrostatics. PET-MAD's energies favour large dipoles more than r²SCAN's do, so it probably exaggerates differences between layers. The slab's free faces can set its gap. The melt's height is fixed by an assumed volume for each oxide, which the added thickness mostly repeats.", "note": "This is one small glass. Its step scatters from glass to glass by 0.6 to 1.2 V, depending on the layer, so only the mean of many is a prediction. A state's shares are as the DFT code divides it among the atoms, and another division would give other shares.", "zero_of_the_shifts": "The blank only adds HfO₂ to HfO₂, which should shift nothing, yet its vacuum step lies 0.26 ± 0.05 V from that of the stack with no layer, for an unknown cause. So the zero of these shifts is unsure by about that much, and those from the blank were mostly more negative than the measured ones. This layer's mean shift is negative from the blank and positive from the stack with no layer, so the calculation doesn't show which way it moves a threshold.", "threshold_shift_of_all_cells_V": {"mean": -0.162, "standard_error": 0.073, "cells": 127, "mean_from_the_stack_with_no_layer": 0.098}, "r2SCAN": {"vacuum_step_hafnia_less_silica_eV": -1.315, "slab_gap_eV": 3.555, "highest_filled_state_shares": {"O": 0.95, "Si": 0.05, "Hf": 0.0, "Ge": 0.0, "Y": 0.0}, "lowest_empty_state_shares": {"O": 0.61, "Si": 0.04, "Hf": 0.15, "Ge": 0.13, "Y": 0.06}, "threshold_shift_V": 0.025, "largest_force_left_eV_per_angstrom": 0.094, "dopants": {"Ge": {"effective_coordination_number": 3.97, "oxygen_bond_angstrom": 1.752, "share_of_its_oxygens_on_Si": 0.53, "share_of_its_oxygens_on_Hf": 0.47}, "Y": {"effective_coordination_number": 5.12, "oxygen_bond_angstrom": 2.275, "share_of_its_oxygens_on_Si": 0.43, "share_of_its_oxygens_on_Hf": 0.62}}, "Si_O_Si_bridges": 42, "oxygens_on_one_Si": 14, "O_O_bonds": 0}, "structure_from_the_learned_potentials": {"cell_angstrom": [10.5, 10.5, 29.0], "elements": "O Si O Si O O O Si Si Si Si O O O O O O O Si O O O O O O O O Si Si O O O Si Si Si Si O O O O O Si O Si Si O O Si O O O Si Si Si O O Si O O O O O O O O O O Si Si O O Si O O O Hf Hf O O O O Hf Hf O O Hf O O O Hf Hf O Hf O O O O O O Hf Hf Hf O Hf Hf O O O O O O O O O Hf Hf Hf O O O O Hf Hf O O O Hf O O Hf O Hf Hf O Hf O O O O Hf O O O O Ge O Ge O O O Y O Ge Y O Ge Y O O O Y O O O O O", "tags": "0001110010001000011100110010001011000011000011100001111111001111101111101221112211222212211111211122221112111111111222212222221111212121221222221111111111111111111111", "positions_angstrom": [[5.39, 8.342, 5.704], [2.246, 3.444, 5.788], [2.34, 6.485, 7.772], [0.528, 8.499, 13.784], [8.957, 5.398, 10.395], [4.187, 7.762, 15.008], [1.194, 2.421, 5.07], [0.856, 8.887, 6.286], [7.613, 5.68, 9.504], [4.861, 2.137, 6.402], [2.404, 6.354, 6.143], [0.125, 1.775, 7.396], [7.096, 9.422, 9.936], [1.341, 10.381, 5.849], [5.27, 7.155, 8.02], [6.27, 3.005, 6.414], [5.158, 4.375, 8.263], [2.429, 2.736, 9.52], [9.567, 0.238, 12.177], [4.93, 8.411, 10.211], [3.773, 2.955, 5.496], [7.704, 4.504, 8.298], [3.536, 8.425, 12.312], [1.04, 0.651, 16.427], [3.962, 6.274, 5.774], [1.108, 8.76, 7.884], [0.361, 6.968, 13.33], [6.443, 4.4, 7.267], [5.823, 9.786, 6.318], [7.312, 9.922, 5.729], [7.227, 1.525, 9.473], [1.628, 7.661, 5.548], [5.551, 5.893, 11.773], [6.269, 2.049, 10.713], [0.986, 2.712, 8.376], [5.941, 8.342, 8.875], [6.418, 5.698, 6.275], [5.719, 9.681, 7.946], [10.353, 9.382, 12.625], [1.173, 5.44, 18.304], [4.353, 1.982, 7.954], [0.433, 1.247, 5.892], [5.031, 0.62, 5.844], [8.786, 10.09, 6.282], [7.762, 1.043, 14.385], [2.353, 7.96, 10.078], [2.064, 5.185, 14.281], [1.553, 7.498, 8.786], [9.752, 8.802, 6.019], [9.444, 0.815, 5.43], [1.853, 4.984, 5.453], [0.005, 2.535, 14.048], [0.002, 5.228, 9.986], [3.669, 7.661, 10.904], [8.083, 0.084, 13.064], [10.377, 1.513, 12.665], [3.627, 8.8, 13.879], [4.963, 2.941, 10.338], [0.121, 3.906, 9.023], [8.699, 10.322, 7.897], [7.346, 7.216, 9.068], [6.454, 5.334, 10.599], [6.052, 7.189, 12.552], [0.281, 6.622, 9.211], [9.228, 0.208, 10.594], [2.088, 3.343, 7.387], [1.058, 5.248, 11.248], [8.064, 0.116, 9.394], [4.056, 3.139, 9.012], [7.313, 2.973, 11.639], [5.72, 0.847, 11.582], [5.295, 6.881, 6.418], [8.901, 7.174, 19.086], [7.751, 0.456, 23.926], [7.423, 9.206, 22.112], [6.956, 5.684, 19.293], [4.827, 2.336, 19.822], [0.645, 7.452, 20.314], [10.192, 0.461, 23.875], [4.894, 9.213, 21.916], [1.161, 10.305, 19.919], [1.229, 4.964, 16.343], [1.06, 3.956, 22.401], [2.5, 3.955, 23.927], [4.941, 7.461, 23.874], [8.896, 5.707, 23.501], [9.136, 1.796, 14.728], [7.751, 3.956, 23.93], [2.173, 2.206, 22.113], [8.558, 4.502, 15.958], [6.606, 9.341, 19.407], [7.623, 5.884, 17.17], [3.386, 5.748, 18.712], [6.108, 0.6, 20.326], [2.501, 0.456, 23.927], [4.771, 9.916, 13.988], [5.865, 1.966, 18.192], [10.291, 2.079, 18.691], [7.423, 2.208, 22.114], [3.645, 5.706, 23.502], [3.646, 9.205, 23.501], [6.31, 3.958, 22.402], [6.947, 0.384, 15.621], [10.339, 5.607, 19.817], [10.084, 9.137, 19.82], [2.173, 9.206, 22.113], [5.277, 5.735, 18.354], [8.72, 4.521, 19.335], [5.256, 4.028, 15.755], [10.306, 3.931, 13.158], [3.433, 3.81, 19.425], [3.076, 5.755, 16.691], [4.861, 9.606, 18.408], [2.03, 9.058, 14.218], [1.616, 2.526, 19.089], [1.06, 0.457, 22.402], [8.897, 2.207, 23.503], [10.192, 3.962, 23.871], [10.146, 2.214, 21.917], [2.079, 3.075, 17.082], [7.751, 7.456, 23.926], [1.061, 7.457, 22.399], [8.896, 9.206, 23.502], [2.5, 7.455, 23.925], [10.145, 9.216, 21.915], [10.144, 5.715, 21.916], [2.994, 9.435, 19.195], [6.319, 3.866, 20.201], [7.815, 4.703, 14.147], [8.769, 7.554, 17.156], [2.173, 5.705, 22.112], [5.861, 2.313, 16.266], [6.31, 7.457, 22.401], [8.433, 10.227, 19.441], [6.31, 0.456, 22.4], [10.323, 8.875, 17.762], [7.423, 5.706, 22.115], [10.192, 7.462, 23.872], [7.11, 8.689, 17.366], [3.646, 2.206, 23.503], [4.895, 2.212, 21.918], [4.941, 3.961, 23.874], [4.942, 0.458, 23.873], [4.894, 5.715, 21.917], [2.321, 1.744, 15.912], [6.516, 7.494, 20.218], [0.957, 9.437, 16.55], [10.345, 8.748, 15.282], [10.003, 6.096, 16.226], [1.627, 2.204, 14.372], [6.131, 9.39, 12.036], [7.763, 2.982, 16.911], [0.851, 5.3, 12.978], [5.25, 9.472, 16.238], [6.615, 2.233, 14.138], [6.844, 3.694, 13.136], [4.224, 5.582, 14.844], [3.995, 1.218, 16.034], [5.363, 4.666, 12.906], [10.391, 3.626, 15.592], [8.242, 2.294, 19.113], [2.513, 9.07, 17.253], [4.008, 6.115, 11.215], [0.923, 3.959, 20.348], [3.25, 7.539, 19.562], [3.188, 1.165, 19.367]]}, "structure_after_r2SCAN": {"cell_angstrom": [10.5, 10.5, 29.0], "elements": "O Si O Si O O O Si Si Si Si O O O O O O O Si O O O O O O O O Si Si O O O Si Si Si Si O O O O O Si O Si Si O O Si O O O Si Si Si O O Si O O O O O O O O O O Si Si O O Si O O O Hf Hf O O O O Hf Hf O O Hf O O O Hf Hf O Hf O O O O O O Hf Hf Hf O Hf Hf O O O O O O O O O Hf Hf Hf O O O O Hf Hf O O O Hf O O Hf O Hf Hf O Hf O O O O Hf O O O O Ge O Ge O O O Y O Ge Y O Ge Y O O O Y O O O O O", "tags": "0001110010001000011100110010001011000011000011100001111111001111101111101221112211222212211111211122221112111111111222212222221111212121221222221111111111111111111111", "positions_angstrom": [[5.39, 8.342, 5.704], [2.246, 3.444, 5.788], [2.34, 6.485, 7.772], [0.374, 8.254, 13.718], [8.966, 5.385, 10.41], [4.028, 7.536, 14.987], [1.194, 2.421, 5.07], [0.856, 8.887, 6.286], [7.613, 5.638, 9.53], [4.861, 2.137, 6.402], [2.404, 6.354, 6.143], [0.125, 1.775, 7.396], [7.049, 9.365, 9.918], [1.341, 10.381, 5.849], [5.27, 7.155, 8.02], [6.27, 3.005, 6.414], [5.158, 4.375, 8.263], [2.419, 2.72, 9.505], [9.46, 0.019, 12.143], [4.903, 8.354, 10.198], [3.773, 2.955, 5.496], [7.704, 4.504, 8.298], [3.496, 8.185, 12.29], [0.858, 0.355, 16.394], [3.962, 6.274, 5.774], [1.108, 8.76, 7.884], [0.162, 6.717, 13.319], [6.443, 4.4, 7.267], [5.823, 9.786, 6.318], [7.312, 9.922, 5.729], [7.176, 1.454, 9.462], [1.628, 7.661, 5.548], [5.531, 5.764, 11.754], [6.201, 1.939, 10.695], [0.986, 2.712, 8.376], [5.941, 8.342, 8.875], [6.418, 5.698, 6.275], [5.719, 9.681, 7.946], [10.201, 9.129, 12.548], [0.985, 5.011, 18.29], [4.353, 1.982, 7.954], [0.433, 1.247, 5.892], [5.031, 0.62, 5.844], [8.786, 10.09, 6.282], [7.604, 0.831, 14.321], [2.352, 7.933, 10.074], [1.922, 4.96, 14.262], [1.553, 7.498, 8.786], [9.752, 8.802, 6.019], [9.444, 0.815, 5.43], [1.853, 4.984, 5.453], [-0.127, 2.315, 14.007], [0.001, 5.215, 9.986], [3.67, 7.528, 10.843], [7.958, -0.118, 13.002], [10.283, 1.259, 12.67], [3.488, 8.573, 13.844], [4.942, 2.899, 10.334], [0.121, 3.906, 9.023], [8.699, 10.322, 7.897], [7.317, 7.164, 9.106], [6.497, 5.206, 10.635], [5.997, 7.07, 12.535], [0.291, 6.612, 9.227], [9.183, 0.094, 10.559], [2.088, 3.343, 7.387], [1.047, 5.148, 11.247], [8.022, 0.055, 9.379], [4.048, 3.136, 9.008], [7.25, 2.805, 11.665], [5.602, 0.732, 11.527], [5.295, 6.881, 6.418], [8.676, 6.802, 19.04], [7.448, -0.013, 23.857], [7.12, 8.737, 22.044], [6.697, 5.231, 19.26], [4.572, 1.866, 19.744], [0.392, 7.012, 20.247], [9.888, -0.008, 23.806], [4.591, 8.743, 21.848], [0.885, 9.863, 19.896], [1.065, 4.684, 16.314], [0.757, 3.487, 22.333], [2.197, 3.486, 23.859], [4.638, 6.991, 23.806], [8.593, 5.237, 23.433], [8.951, 1.62, 14.663], [7.448, 3.487, 23.862], [1.87, 1.737, 22.045], [8.395, 4.146, 15.986], [6.332, 8.898, 19.365], [7.379, 5.515, 17.139], [3.152, 5.323, 18.721], [5.793, 0.138, 20.267], [2.198, -0.014, 23.859], [4.616, 9.703, 13.968], [5.639, 1.504, 18.11], [10.038, 1.677, 18.604], [7.12, 1.738, 22.046], [3.342, 5.236, 23.434], [3.343, 8.735, 23.433], [6.007, 3.488, 22.334], [6.788, 0.116, 15.525], [10.095, 5.176, 19.754], [9.798, 8.701, 19.772], [1.87, 8.737, 22.044], [5.038, 5.247, 18.322], [8.479, 4.115, 19.237], [5.029, 3.7, 15.694], [10.208, 3.69, 13.071], [3.192, 3.367, 19.405], [2.892, 5.459, 16.692], [4.584, 9.173, 18.362], [1.884, 8.793, 14.111], [1.368, 2.123, 19.013], [0.756, -0.013, 22.334], [8.594, 1.737, 23.434], [9.888, 3.492, 23.803], [9.842, 1.744, 21.849], [1.879, 2.756, 17.042], [7.448, 6.987, 23.858], [0.758, 6.987, 22.331], [8.593, 8.737, 23.433], [2.197, 6.985, 23.857], [9.842, 8.746, 21.847], [9.841, 5.246, 21.848], [2.724, 9.006, 19.163], [6.078, 3.392, 20.135], [7.69, 4.459, 14.188], [8.502, 7.183, 17.127], [1.87, 5.235, 22.044], [5.656, 1.996, 16.204], [6.007, 6.987, 22.333], [8.148, 9.804, 19.448], [6.007, -0.014, 22.332], [9.98, 8.596, 17.694], [7.12, 5.236, 22.047], [9.889, 6.992, 23.804], [6.856, 8.349, 17.331], [3.343, 1.736, 23.435], [4.592, 1.743, 21.85], [4.638, 3.491, 23.806], [4.638, -0.012, 23.805], [4.591, 5.246, 21.849], [2.14, 1.44, 15.866], [6.253, 7.038, 20.152], [0.67, 9.152, 16.539], [10.172, 8.504, 15.194], [9.806, 5.778, 16.27], [1.491, 1.95, 14.337], [5.998, 9.279, 12.044], [7.538, 2.634, 16.884], [0.723, 5.082, 12.955], [5.077, 9.212, 16.218], [6.438, 2.01, 14.085], [6.708, 3.508, 13.138], [4.055, 5.336, 14.858], [3.803, 0.897, 16.008], [5.278, 4.544, 12.892], [10.254, 3.364, 15.511], [7.996, 1.86, 19.061], [2.174, 8.657, 17.256], [4.032, 5.98, 11.078], [0.636, 3.515, 20.286], [3.022, 7.114, 19.54], [2.916, 0.736, 19.273]]}, "run_times": ["melt and quench of 2 cells with the learned potential PET-MAD, 64 runs (166 atoms): 2,985 to 5,822 s each on 4 vCPUs (AMD EPYC, Intel Xeon).", "r²SCAN relaxation, 128 runs (166 atoms): 103 to 894 s each on 16 vCPUs (AMD EPYC, Intel Xeon).", "HSE06 single point, 4 runs (166 atoms): 470 to 863 s each on 16 vCPUs (AMD EPYC, Intel Xeon)."]}